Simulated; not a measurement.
{"material": "amorphous Si₆₆Al₂₆Ba₈ oxynitride with 34% N", "nominal_atomic_percent": {"Al": 10.28, "Ba": 3.16, "N": 20.56, "O": 39.91, "Si": 26.09}, "how_its_cells_were_made": "The learned potential PET-MAD-S 1.6 cooled 6 melts of about 98 atoms (starting temperature 3700 to 4300 K) at 82 to 95 K/ps, with its pressure corrected to DFT's, to 45% of their starting temperature, and then to 300 K in a few ps. VASP, in r²SCAN+rVV10 without spin, then relaxed each glass's atoms and volume at 0 K. Springs kept the hot anions from pairing. So fast a quench leaves more disorder than a real glass has, and the composition may really crystallise or unmix.", "cell": "Number 6 of 6. One cell's values scatter about the glass's.", "atoms_in_the_cell": {"Al": 10, "Ba": 3, "N": 20, "O": 40, "Si": 26}, "structure": {"method": "A learned potential's quench, last relaxed in r²SCAN+rVV10 by our DFT code.", "cubic_cell_side_angstrom": 10.758, "positions_angstrom": {"Al": [[5.06, 4.93, 3.12], [7.94, 3.7, 3.23], [2.27, 0.45, 5.17], [6.47, 7.27, 6.97], [1.72, 4.09, 9.75], [9.73, 10.17, 7.87], [5.03, 7.45, 2.36], [4.94, 1.54, 5.32], [1.89, 5.31, 6.75], [1.41, 1.2, 8.6]], "Ba": [[10.33, 6.37, 4.25], [5.97, 2.8, 0.04], [3.74, 9.42, 7.6]], "N": [[8.76, 1.02, 7.52], [1.67, 1.04, 6.77], [8.58, 3.81, 9.27], [2.43, 9.21, 10.72], [8.55, 8.0, 0.97], [5.77, 8.11, 0.64], [7.47, 5.77, 7.45], [0.13, 1.93, 2.39], [7.02, 6.08, 10.32], [9.06, 8.68, 3.68], [8.14, 1.79, 3.01], [0.37, 3.78, 0.28], [1.69, 10.39, 3.63], [6.96, 10.06, 2.26], [0.14, 8.41, 0.05], [9.57, 6.52, 9.29], [1.12, 8.1, 8.24], [6.09, 8.14, 8.61], [1.62, 3.73, 5.75], [8.76, 9.17, 9.07]], "O": [[6.4, 1.79, 6.22], [1.32, 5.39, 8.66], [2.28, 1.98, 3.92], [6.67, 10.38, 10.19], [9.52, 10.48, 1.65], [7.59, 10.65, 5.01], [4.77, 7.3, 6.4], [2.88, 0.69, 9.54], [6.37, 3.98, 2.52], [1.47, 8.0, 2.54], [0.42, 10.53, 8.99], [2.45, 6.15, 5.3], [8.62, 3.47, 6.65], [3.9, 8.79, 2.51], [9.47, 4.26, 2.42], [9.0, 2.03, 0.46], [0.16, 6.1, 6.72], [4.23, 6.5, 9.83], [1.31, 4.3, 2.98], [2.35, 0.95, 1.32], [2.09, 2.9, 8.44], [3.97, 2.62, 6.49], [7.41, 8.11, 5.79], [5.87, 4.32, 6.02], [6.65, 10.29, 7.52], [3.2, 4.22, 10.68], [3.56, 4.97, 7.36], [6.7, 6.67, 2.5], [4.7, 6.56, 3.93], [2.99, 8.48, 4.87], [3.8, 3.99, 3.85], [9.61, 9.5, 6.26], [10.45, 2.33, 8.88], [8.01, 4.78, 4.67], [3.94, 0.16, 5.52], [4.38, 5.84, 1.63], [5.51, 3.51, 8.56], [5.57, 1.28, 3.71], [2.07, 6.5, 0.55], [4.64, 0.02, 0.75]], "Si": [[8.16, 5.53, 9.02], [9.8, 3.1, 10.26], [3.47, 5.74, 0.29], [3.09, 10.75, 0.23], [2.3, 2.62, 6.8], [1.07, 9.09, 9.56], [7.12, 9.48, 8.88], [6.99, 0.62, 3.43], [2.54, 8.97, 3.38], [1.54, 8.0, 0.9], [0.26, 6.64, 8.26], [7.41, 0.64, 6.58], [3.76, 7.04, 5.18], [1.54, 1.04, 2.71], [5.69, 7.17, 9.9], [9.36, 1.31, 1.92], [8.6, 9.24, 2.21], [9.38, 8.01, 10.2], [8.49, 9.11, 5.16], [2.27, 3.67, 4.18], [5.99, 9.84, 0.83], [0.16, 3.63, 2.0], [4.8, 3.97, 7.24], [7.5, 4.59, 6.2], [9.01, 2.63, 7.96], [7.21, 7.01, 1.03]]}}, "density": {"method": "The volume that VASP's r²SCAN+rVV10 gave after the learned potential's quench.", "known_error": "It was 4% from the measured density (root mean square) in 45 oxide glasses and dense films.", "g_per_cm3": 3.11}, "thermal_conductivity": {"method": "Calculated by the harmonic theory of Allen and Feldman, in r²SCAN+rVV10 without spin, by our plane-wave PAW DFT code. That relaxed the cell's atoms again at its volume, to 0.003 eV/Å, and found its force constants by perturbation theory, at 500 eV and Γ. They were interpolated to 4×4×4 wavevectors, with the long-ranged forces of the Born charges. A mode's diffusivity sums its couplings to the others by the heat flux, and we gave that sum's delta function a Gaussian's standard deviation of 1.6 meV, which is four spacings of the lower half of the modes. The modes have Bose–Einstein statistics, and the structure is frozen at every temperature. Anharmonicity, the long free paths of sound waves, any electrons' heat and a film's interfaces are left out.", "known_error": "It usually reads low, and it failed its check on films. For about 55 bulk oxide glasses at room temperature, it gave a median 0.8 of the measured value, and 0.65 to 1.1 for eight in ten. About a quarter of those were measured as diffusivities, which we multiplied by our own heat capacities. For 19 oxide and nitride films the median was 0.8 too, but that range was 0.5 to 1.6, and it predicted the changes between one laboratory's films no better than assuming none. In–Zn and In–Ga–Zn oxides read 0.45 to 0.75, and no oxide of Hf or Zr could be checked. Other temperatures are nearly unchecked, and the cold values can be much lower still, as Si₃N₄'s was at 100 K.", "at_300_k_w_per_m_k": 0.995, "along_x_y_and_z_at_300_k_w_per_m_k": [0.966, 0.922, 1.1], "by_temperature_w_per_m_k": {"100 K": 0.398, "150 K": 0.619, "200 K": 0.783, "250 K": 0.904, "300 K": 0.995, "400 K": 1.12, "500 K": 1.19, "600 K": 1.24}}, "dielectric_response": {"method": "Perturbation theory in r²SCAN+rVV10 by our DFT code, on a shifted 2×2×2 mesh, with the ions' part from the harmonic modes at Γ. One soft mode can dominate that part in a cell.", "known_error": "These weren't themselves checked against measurements. In 356 oxide cells both constants were a median 2% above those of a method in VASP, whose static constant erred by about 25% against measured oxides. That one was 1.6 to 1.8 times too high for five of nine films with much La or Zr, and only 0.4 to 0.6 of the four highest measured constants, those of Nb₂O₅, SrTa₂O₆, LaLuO₃ and a bismuth borate.", "electronic_dielectric_constant": 2.99, "static_dielectric_constant": 7.48, "mean_born_charges_e": {"Al": 2.82, "Ba": 2.73, "N": -2.16, "O": -1.86, "Si": 3.13}}, "run_times": ["r²SCAN+rVV10 relaxation, perturbation theory with a field and Allen–Feldman sums in our DFT code (99 atoms): 393 s on 16 vCPUs (AMD EPYC)."]}